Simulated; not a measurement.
{"material": "amorphous In₈₀Zr₁₂Hf₈ oxide", "nominal_atomic_percent": {"Hf": 3.08, "In": 30.77, "O": 61.54, "Zr": 4.62}, "how_its_cells_were_made": "The learned potential PET-MAD-S 1.6 cooled 6 melts of about 98 atoms (starting temperature 3100 to 3600 K) at 72 to 210 K/ps, with its pressure corrected to DFT's, to 45% of their starting temperature, and then to 300 K in a few ps. VASP, in r²SCAN+rVV10 without spin, then relaxed each glass's atoms and volume at 0 K. Springs kept the hot anions from pairing. So fast a quench leaves more disorder than a real glass has, and the composition may really crystallise or unmix.", "cell": "Number 4 of 6. One cell's values scatter about the glass's.", "atoms_in_the_cell": {"Hf": 3, "In": 30, "O": 59, "Zr": 4}, "structure": {"method": "A learned potential's quench, last relaxed in r²SCAN+rVV10 by our DFT code.", "cubic_cell_side_angstrom": 10.824, "positions_angstrom": {"Hf": [[2.88, 8.8, 9.24], [6.61, 4.7, 5.24], [5.43, 3.94, 8.25]], "In": [[10.82, 0.84, 2.02], [2.24, 10.42, 6.37], [9.0, 8.53, 7.11], [10.69, 3.91, 10.38], [4.5, 0.69, 8.81], [4.91, 5.48, 2.13], [3.69, 2.71, 5.4], [3.13, 0.38, 3.32], [2.08, 8.87, 1.44], [7.61, 0.03, 9.23], [1.61, 5.44, 2.34], [6.33, 2.07, 2.98], [9.39, 3.32, 2.59], [2.66, 5.77, 10.12], [5.3, 9.84, 1.29], [9.14, 2.79, 7.75], [1.54, 6.0, 7.0], [4.96, 7.42, 6.99], [4.1, 2.67, 0.51], [7.42, 3.26, 10.81], [8.09, 6.37, 1.78], [3.3, 7.86, 4.26], [0.76, 2.9, 5.07], [5.84, 10.5, 5.83], [7.08, 7.98, 4.21], [10.68, 7.36, 10.02], [8.57, 9.53, 1.34], [6.21, 7.45, 9.97], [0.04, 8.49, 4.16], [8.05, 5.74, 8.09]], "O": [[7.25, 3.76, 7.08], [8.01, 6.22, 5.96], [9.01, 7.69, 0.44], [6.91, 9.3, 2.57], [3.17, 4.53, 1.04], [4.08, 10.05, 10.38], [9.06, 4.31, 9.21], [8.73, 4.6, 1.05], [9.76, 6.95, 8.2], [1.66, 7.16, 8.78], [5.78, 3.67, 1.5], [7.73, 9.39, 5.64], [5.27, 5.34, 6.67], [7.98, 1.94, 1.74], [9.0, 7.12, 3.54], [3.89, 9.77, 7.59], [4.07, 0.56, 5.19], [6.87, 9.55, 10.67], [3.86, 9.19, 2.64], [4.25, 2.42, 7.41], [10.22, 4.05, 6.3], [3.66, 4.4, 8.98], [5.64, 2.44, 9.8], [2.24, 4.12, 6.27], [1.96, 9.61, 4.5], [8.39, 1.85, 9.54], [4.75, 1.06, 1.93], [7.01, 7.72, 8.04], [1.24, 7.53, 2.78], [2.98, 7.33, 6.25], [0.16, 2.8, 1.26], [6.26, 0.3, 7.76], [6.15, 6.85, 1.1], [4.39, 7.38, 8.96], [10.2, 1.74, 3.9], [6.32, 6.07, 3.7], [2.39, 2.36, 3.79], [9.36, 9.88, 8.68], [7.07, 0.85, 4.51], [0.23, 6.83, 5.56], [9.8, 10.02, 3.06], [0.29, 2.07, 8.98], [1.71, 1.62, 6.54], [0.99, 9.15, 10.46], [5.4, 3.34, 4.4], [5.24, 8.48, 5.18], [10.28, 9.6, 5.8], [3.37, 5.95, 3.4], [8.24, 4.13, 4.15], [3.14, 7.56, 0.27], [0.15, 4.58, 3.56], [0.69, 5.75, 0.39], [6.49, 5.21, 9.5], [9.83, 0.03, 0.37], [1.14, 4.56, 8.77], [2.92, 1.81, 9.79], [9.25, 1.18, 6.58], [1.46, 10.07, 8.26], [1.84, 0.09, 1.73]], "Zr": [[9.69, 5.5, 4.99], [0.07, 0.07, 9.45], [2.14, 2.9, 8.19], [9.0, 0.26, 4.94]]}}, "density": {"method": "The volume that VASP's r²SCAN+rVV10 gave after the learned potential's quench.", "known_error": "It was 4% from the measured density (root mean square) in 45 oxide glasses and dense films.", "g_per_cm3": 6.93}, "thermal_conductivity": {"method": "Calculated by the harmonic theory of Allen and Feldman, in r²SCAN+rVV10 without spin, by our plane-wave PAW DFT code. That relaxed the cell's atoms again at its volume, to 0.003 eV/Å, and found its force constants by perturbation theory, at 500 eV and Γ. They were interpolated to 4×4×4 wavevectors, with the long-ranged forces of the Born charges. A mode's diffusivity sums its couplings to the others by the heat flux, and we gave that sum's delta function a Gaussian's standard deviation of 1.1 meV, which is four spacings of the lower half of the modes. The modes have Bose–Einstein statistics, and the structure is frozen at every temperature. Anharmonicity, the long free paths of sound waves, any electrons' heat and a film's interfaces are left out.", "known_error": "It usually reads low, and it failed its check on films. For about 55 bulk oxide glasses at room temperature, it gave a median 0.8 of the measured value, and 0.65 to 1.1 for eight in ten. About a quarter of those were measured as diffusivities, which we multiplied by our own heat capacities. For 19 oxide and nitride films the median was 0.8 too, but that range was 0.5 to 1.6, and it predicted the changes between one laboratory's films no better than assuming none. In–Zn and In–Ga–Zn oxides read 0.45 to 0.75, and no oxide of Hf or Zr could be checked. Other temperatures are nearly unchecked, and the cold values can be much lower still, as Si₃N₄'s was at 100 K.", "at_300_k_w_per_m_k": 0.806, "along_x_y_and_z_at_300_k_w_per_m_k": [0.778, 0.765, 0.876], "by_temperature_w_per_m_k": {"100 K": 0.446, "150 K": 0.589, "200 K": 0.69, "250 K": 0.759, "300 K": 0.806, "400 K": 0.863, "500 K": 0.894, "600 K": 0.912}}, "dielectric_response": {"method": "Perturbation theory in r²SCAN+rVV10 by our DFT code, on a shifted 2×2×2 mesh, with the ions' part from the harmonic modes at Γ. One soft mode can dominate that part in a cell.", "known_error": "These weren't themselves checked against measurements. In 356 oxide cells both constants were a median 2% above those of a method in VASP, whose static constant erred by about 25% against measured oxides. That one was 1.6 to 1.8 times too high for five of nine films with much La or Zr, and only 0.4 to 0.6 of the four highest measured constants, those of Nb₂O₅, SrTa₂O₆, LaLuO₃ and a bismuth borate.", "electronic_dielectric_constant": 4.42, "static_dielectric_constant": 18.1, "mean_born_charges_e": {"Hf": 4.92, "In": 3.3, "O": -2.26, "Zr": 4.86}}, "notes_on_the_results": {"remarks": ["1 of the 6 melts showed Bragg peaks at first, and ended amorphous only when cooled again, faster."]}, "run_times": ["r²SCAN+rVV10 relaxation, perturbation theory with a field and Allen–Feldman sums in our DFT code (96 atoms): 660 s on 16 vCPUs (AMD EPYC)."]}